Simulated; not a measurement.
{"formula": "MgZnNiTi3O9", "space_group": "P3", "property": "magnetic ground state among collinear orders", "method": {"name": "r²SCAN+U (U = 2.4 eV on Ni and 1.4 eV on Ti)", "program": "dft", "known_error": "On oxides and halides with a U in our tests, it told rightly whether a magnet has a net moment or is an antiferromagnet in 158 of 184, missed measured ordered moments by 0.3 μB on average, and gave an order to 10 of 11 that really have none. Its competing phases and elements may have used one too. Put on one zero, their energies agreed within 0.13 meV per atom in nine of ten, but about one magnetic run in fifty ended in another state."}, "notes": ["The moments are spins alone, and a site's is that within a sphere whose radius is about 0.4 of its atom's shortest bond.", "A label such as Ni1 counts that element's sites, in the structure's order.", "In our tests on oxides of divalent Mn or Ni, the gap in r²SCAN with a U was mostly too narrow, by up to 1.8 eV."], "caution": "Some of these results are doubtful; see the notes after them.", "structure": {"cell": {"a": 5.058, "c": 13.861}, "sites": [["Mg", "1a", 0, 0, 0], ["Mg", "1b", "1/3", "2/3", 0.3322], ["Zn", "1a", 0, 0, 0.7125], ["Zn", "1c", "2/3", "1/3", 0.6578], ["Ni", "1b", "1/3", "2/3", 0.0379], ["Ni", "1c", "2/3", "1/3", 0.3705], ["Ti", "1a", 0, 0, 0.2089], ["Ti", "1a", 0, 0, 0.4971], ["Ti", "1b", "1/3", "2/3", 0.5406], ["Ti", "1b", "1/3", "2/3", 0.8325], ["Ti", "1c", "2/3", "1/3", 0.1638], ["Ti", "1c", "2/3", "1/3", 0.8743], ["O", "3d", 0.0175, 0.6473, 0.9338], ["O", "3d", 0.0201, 0.7049, 0.5988], ["O", "3d", 0.0357, 0.3522, 0.4397], ["O", "3d", 0.3141, 0.0166, 0.1071], ["O", "3d", 0.3518, 0.3141, 0.2665], ["O", "3d", 0.3705, 0.0176, 0.7746]], "relaxed_in": "r²SCAN+U (U = 2.4 eV on Ni and 1.4 eV on Ti)", "starting_structure": "a calculated one from the Materials Project"}, "values": {"magnetic_order": "ferrimagnetic", "kind_of_order_is_decided_in_this_method": false, "net_moment_μB_per_formula_unit": 0.0, "site_moments_μB": {"Ni1": 1.69, "Ni2": -1.69}, "list_of_orders": [{"order": "the ground state's order (spins opposed in none of the Ni1–Ni1 pairs at 5.06 Å, all of the Ni1–Ni2 pairs at 5.46 Å and all at 9.70 Å)", "energy_meV_per_magnetic_atom": -0.5}, {"order": "spins opposed in none of the Ni1–Ni1 pairs at 5.06 Å, all of the Ni1–Ni2 pairs at 5.46 Å and none at 9.70 Å", "energy_meV_per_magnetic_atom": -0.5}, {"order": "spins opposed in 2/3 of the Ni1–Ni1 pairs at 5.06 Å, half of the Ni1–Ni2 pairs at 5.46 Å and half at 9.70 Å", "energy_meV_per_magnetic_atom": 0.0}, {"order": "parallel spins", "energy_meV_per_magnetic_atom": 0}]}, "ground_state": {"method": "r²SCAN+U", "program": "dft", "energy_above_hull_meV_per_atom": 12}, "notes_on_the_results": {"notes": ["By their coarse meshes of k-points, the list's energies can be several meV off.", "The lowest orders that were compared lie within 1 meV per magnetic atom of each other, so in this method the crystal would order only below about 10 K, if at all, unless other pairs of spins couple more strongly.", "The magnetic order is undecided, since the lowest states are too close to rank with confidence. One of them has a net moment of 1.0 μB per formula unit, and the values are for another. Its opposed Ni moments are equal, as in an antiferromagnet, and it counts as ferrimagnetic only because no symmetry relates their sites. Spins are parallel out to 5.06 Å, and opposed in all of the Ni1–Ni2 pairs at 5.46 Å and in all at 7.44 Å.", "This is the lowest state found from ten collinear starts. The list's distances and energies, per Ni, are from rougher runs with fewer k-points, on the structure relaxed from parallel spins. With the full k-points, and relaxed only where that promised a gain, this state lies 0.5 meV per Ni below parallel spins. Relaxing this order promised next to no gain, so its structure is the one to which the parallel start relaxed. In the rougher runs, an opposed order at +0.2 meV per Ni has a gap in r²SCAN+U that is 0.05 eV wider than parallel spins'. The list leaves out further states, from 0.0 up."]}}